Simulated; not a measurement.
{"formula": "Cu2ZnSnSe4", "space_group": "I-4", "property": "core-level binding energy in X-ray photoemission", "of": {"line": "Se 3d5/2"}, "method": {"name": "HSE06 without the valence electrons' spin–orbit coupling, with a core electron taken out of one atom in a supercell of 64 atoms, and the valence electrons relaxed (ΔSCF)", "program": "dft", "known_error": "In our tests without moments, this calculation in HSE06 put 15 measured lines of elements past Ti too low by 0.4 to 2.8 eV, so only differences between one element's crystals should be set against measurements."}, "notes": ["Counted from the valence band's top, an energy tells as much of that top as of the atom's charge, and a spectrum that is counted from the Fermi level would lie higher.", "The energies are the calculation's own, with no measured line to set their scale. In the supercell, the DFT code's search for a lower state of the electrons was off. Satellites, vibrations and surfaces are left out.", "The remaining notes are on the crystal's structure and ground state.", "r²SCAN puts Cu's and Ag's filled d levels too high, so such a compound's gap is typically 0.6 to 1.1 eV too narrow, and can close."], "caution": "Some of these results are doubtful; see the notes after them.", "structure": {"cell": {"a": 5.699, "c": 11.383}, "sites": [["Cu", "2a", 0, 0, 0], ["Cu", "2c", 0, 0.5, 0.25], ["Zn", "2b", 0, 0, 0.5], ["Sn", "2d", 0, 0.5, 0.75], ["Se", "8g", 0.2332, 0.2591, 0.1201]], "relaxed_in": "r²SCAN", "starting_structure": "a calculated one from the Materials Project"}, "values": {"binding_energy_from_the_valence_band_top_eV": null, "counted_from": "the valence band's top"}, "ground_state": {"method": "r²SCAN", "program": "dft", "energy_above_hull_meV_per_atom": 6, "magnetic_order": "none"}, "notes_on_the_results": {"notes": ["The hole leaves the supercell charged, and the permittivity with which that is corrected for couldn't be calculated. So the energies are too low, by up to about 1.5 eV in a supercell of the usual size, and aren't counted as this crystal's values. The range over the sites needs no such correction.", "These are the figures that aren't counted. Se 53.21 eV. The same calculation in plain r²SCAN gives 54.68 eV. Part of that difference is the core's own, and alike in all of the element's crystals."]}, "run_times": {"this_property": ["HSE06 single point (8 atoms, 72 k-points): 20 s on 16 vCPUs (AMD EPYC).", "HSE06 ΔSCF core-level binding energy from a ground state and a spin-polarised core-hole run (64 atoms, 9 k-points): 3.2 h on 32 vCPUs (Intel Xeon).", "r²SCAN single point (8 atoms, 72 k-points): 8 s on 4 vCPUs (AMD EPYC).", "r²SCAN ΔSCF core-level binding energy from a ground state and a spin-polarised core-hole run (64 atoms, 9 k-points): 6.1 min on 16 vCPUs (AMD EPYC).", "Together these used 103 vCPU-hours."]}}